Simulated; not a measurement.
{"formula": "AgNO2", "space_group": "C2", "property": "effective masses", "method": {"name": "r²SCAN+rVV10 without spin–orbit coupling or phonons, as the bare bands' conductivity masses, averaged over each edge's carriers at 300 K", "program": "The DFT code and BoltzTraP2 26.3.1"}, "notes": ["A carrier's mass is the harmonic mean over directions.", "The distance to the next band is the least at one k-point, among the states within 0.1 eV of the edge.", "Values are capped at 50 mₑ. A heavier mass is only rough, and the interpolation's noise can make it far too light.", "Coordinates of k are in the reciprocal axes of the conventional cell.", "The remaining notes are on the crystal's structure and ground state.", "r²SCAN+rVV10 puts Cu's and Ag's filled d levels too high, so such a compound's gap is typically 0.8 to 1.5 eV too narrow, and can close."], "caution": "Some of these results are doubtful; see the notes after them.", "values": {"electron_mass_mₑ": 2.1, "electron_masses_by_direction_mₑ": {"along b": 1.1, "along c": 1.7, "normal to the bc plane": "over 50"}, "electron_density_of_states_mass_mₑ": 5.9, "effective_density_of_conduction_states_at_300_K_per_cm3": 3.6e+20, "conduction_bottom_at": "zone-boundary point k = (0.5, 0.5, −0.5)", "distance_to_the_next_conduction_band_eV": 3.58, "hole_mass_mₑ": 1.5, "hole_masses_by_direction_mₑ": {"along b": 1.1, "at 13° from the normal to the ab plane": 1.5, "at 13° from a": 2.4}, "hole_density_of_states_mass_mₑ": 1.6, "effective_density_of_valence_states_at_300_K_per_cm3": 5.1e+19, "valence_top_at": "zone-boundary point k = (1, 0, −0.5)", "distance_to_the_next_valence_band_eV": 1.08}, "structure": {"cell": {"a": 6.805, "b": 5.087, "c": 3.124, "beta": 109.82}, "sites": [["Ag", "2a", 0, 0.0443, 0], ["N", "2a", 0, 0.6039, 0], ["O", "4c", 0.1583, 0.4714, 0.2092]], "relaxed_in": "r²SCAN+rVV10", "starting_structure": "a calculated one from the Materials Project"}, "ground_state": {"method": "r²SCAN+rVV10", "program": "dft", "energy_above_hull_meV_per_atom": 102, "magnetic_order": "none"}, "notes_on_the_results": {"notes": ["Electrons, whose edge lies at the zone-boundary point k = (0.5, 0.5, −0.5): 1.14 mₑ along b, 1.73 along c and 120 normal to the bc plane, with a harmonic mean of 2.05. Their density-of-states mass, with all bands and valleys, is 5.86 mₑ. At the edge's own wavevector, the next band lies 4.19 eV higher. Among the states within 0.1 eV of the edge, that vertical distance falls to about 3.58 eV.", "The gap of these bands, 1.43 eV, is well under HSE06's with spin–orbit coupling, 2.73, so their edges may be other states than the real ones, or have other shapes.", "The remaining notes are on the crystal's structure and ground state.", "The crystal's relaxation began in space group C2 with 8 atoms in the primitive cell, and ended within 0.03 Å of a smaller cell in that group."], "on_the_method": {"known_error": "These bands' gap is far from HSE06's, which our tests don't cover, and a light band's mass can then be off by a factor of two or more."}}, "run_times": {"this_property": ["r²SCAN+rVV10 single point with band energies, 5 runs (4 atoms, 196 k-points): from 10 s to 14 s (both of those: bands at 320 k-points) on 4 vCPUs (AMD EPYC), summing to 60 s.", "BoltzTraP2, band interpolation and Boltzmann transport (4 atoms, 2 bands, 795 irreducible k-points): 15 s on 4 vCPUs (AMD EPYC).", "Together these used 5.0 vCPU-minutes."]}}